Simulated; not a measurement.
{"formula": "LaZr4N6", "space_group": "Cmcm", "property": "electric field gradients and quadrupole couplings", "method": {"name": "r²SCAN", "program": "dft", "known_error": "In our tests on 74 crystals, 83 quadrupole couplings of various elements lay typically 10% from the measured ones, and within 25% four times in five, though small ones can be far off."}, "notes": ["The gradients are for atoms at rest. Vzz is the tensor's principal value of largest size. A coupling is the size of eQVzz/h, for the isotope's tabulated quadrupole moment Q (Stone, IAEA, INDC(NDS)-0833, 2021). A site's number counts its element's sites in the structure's order."], "caution": "Some of these results are doubtful; see the notes after them.", "structure": {"cell": {"a": 3.254, "b": 10.797, "c": 16.612}, "sites": [["La", "4c", 0, 0.1519, 0.25], ["Zr", "8f", 0, 0.1046, 0.6351], ["Zr", "8f", 0, 0.3693, 0.5469], ["N", "4a", 0, 0, 0], ["N", "4c", 0, 0.8222, 0.25], ["N", "8f", 0, 0.2704, 0.082], ["N", "8f", 0, 0.4672, 0.6539]], "relaxed_in": "r²SCAN", "starting_structure": "a calculated one from the Alexandria database"}, "values": {"sites": {"La": {"Vzz_1e21_V_per_m2": 9.22, "asymmetry": 0.4, "isotope": "139La", "quadrupole_coupling_size_MHz": 45.9, "highest_NQR_line_MHz": 9.68}, "Zr1": {"Vzz_1e21_V_per_m2": -2.68, "asymmetry": 0.63, "isotope": "91Zr", "quadrupole_coupling_size_MHz": 11.4, "highest_NQR_line_MHz": 3.21}, "Zr2": {"Vzz_1e21_V_per_m2": -3.72, "asymmetry": 0.29, "isotope": "91Zr", "quadrupole_coupling_size_MHz": 15.8, "highest_NQR_line_MHz": 4.67}, "N1": {"Vzz_1e21_V_per_m2": 1.12, "asymmetry": 0.27, "Vzz_axis": "at 72° to its shortest bond (to Zr)", "isotope": "14N", "quadrupole_coupling_size_MHz": 0.554, "highest_NQR_line_MHz": 0.453}, "N2": {"Vzz_1e21_V_per_m2": -1.54, "asymmetry": 0.75, "Vzz_axis": "along c", "isotope": "14N", "quadrupole_coupling_size_MHz": 0.762, "highest_NQR_line_MHz": 0.715}, "N3": {"Vzz_1e21_V_per_m2": -0.88, "asymmetry": 0.83, "Vzz_axis": "at 45° to its shortest bond (to Zr)", "isotope": "14N", "quadrupole_coupling_size_MHz": 0.434, "highest_NQR_line_MHz": 0.415}, "N4": {"Vzz_1e21_V_per_m2": -2.42, "asymmetry": 0.16, "Vzz_axis": "towards a neighbouring Zr", "isotope": "14N", "quadrupole_coupling_size_MHz": 1.2, "highest_NQR_line_MHz": 0.945}}}, "ground_state": {"method": "r²SCAN", "program": "dft", "energy_above_hull_meV_per_atom": 0, "magnetic_order": "none"}, "notes_on_the_results": {"notes": ["By Löwdin's projections, N1's p orbital along the axis of Vzz holds 1.42 electrons, and the two across it 1.44 each on average; N2's p orbital along the axis of Vzz holds 1.42 electrons, and the two across it 1.37 each on average; N4's p orbital along the axis of Vzz holds 1.46 electrons, and the two across it 1.37 each on average. These counts move charge from anions to cations, so they compare only between sites with like neighbours, and to about 0.03 electron. In our tests an imbalance of under 0.2 electron followed the gradient poorly.", "At La, Zr1 and Zr2, a coarser mesh of k-points may change the gradient by up to a quarter, or by 0.04 × 10²¹ V/m² where it is small.", "Where the asymmetry is near 1, Vzz's sign and axis say little."]}, "run_times": {"this_property": ["r²SCAN single point with electric field gradients, 2 runs (22 atoms): 16 s (300 k-points) and 26 s (640 k-points) on 16 vCPUs (AMD EPYC).", "r²SCAN single point (22 atoms, 300 k-points): 25 s on 16 vCPUs (AMD EPYC).", "Together these used 18 vCPU-minutes."]}}